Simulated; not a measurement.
{"molecule": "BEt", "what": "The cross section and rate for the ionisation of ethylboron by electrons, with its polarisability, in the gas", "formula": "C2H5B", "ligands": {"Et": "ethyl"}, "about": "Each species is calculated as one molecule in vacuum, in its lowest form found. Molecules are chosen to fill series, and some have never been made.", "series": ["The ions of MEt, in the gas", "The ions of BX, in the gas", "The ions of BHₙEt, in the gas", "The ions of BMeₙEt, in the gas", "The ions of BEtₙ, in the gas", "The ions of BEtClₙ, in the gas"], "method": {"structure": "The lowest form found of the neutral, a singlet, from starts that the learned potential OrbMol-v2 proposed. It was relaxed in ωB97X-D3(BJ), in PySCF.", "cross_section": "The binary-encounter-Bethe (BEB) model of Kim and Rudd (Phys. Rev. A 50, 3954), a formula with no fitted constant, on the binding and kinetic energies of Hartree–Fock orbitals from PySCF 2.15.1. Those are in def2-TZVP. The level with the largest share (100%) of the orbital that ωB97X-D3(BJ)'s ion lacks is moved to ωB97M-V's vertical ionisation energy, as is any that lies above that, and the others keep Hartree–Fock's energies, which are often too deep. The rates depend strongly on those levels, so they're rougher than the peak. It's the total over all the ions that a collision gives, but leaves out excitation followed by autoionisation. Orbitals of like energies are listed together.", "on_G₀W₀'s_levels": "The same sum, on ωB97X-D3(BJ)'s orbitals in that basis, with their binding energies from PySCF's G₀W₀ (density-fitted, by analytic continuation), and with no level moved. Each estimates a band of the photoelectron spectrum, without spin–orbit coupling, though beyond about 20 eV a real band often breaks up into satellites. Levels that DFT puts deeper than 40 eV only keep DFT's energies, and are marked so. A level's make-up is Löwdin's, in the free atoms' orbitals.", "dipole_and_polarisability": "ωB97M-V without its VV10 term, in PySCF, with all electrons in x2c-TZVPPall and diffuse functions. The polarisability is the electronic part alone, from the dipole in small static fields."}, "checks_against_measurements": ["On 13 measured peak cross sections of main-group molecules (etchants, CO2 and halides of Si, Ga, Ge and Sn), BEB on Hartree–Fock's levels is off by a mean of 1.54 Å² (20.6%), and it misses the limits that were set beforehand (20% in values, 50% in their differences, and 85% of those with the right sign). Its mean signed error is -9.8%, and its largest is 3.71 Å². Its differences between related molecules are 38% off, and 10 of the 11 that are clearly not zero have the right sign. On those 13, BEB on G₀W₀'s levels is off by 22.7%, and misses the limits too. On 7 more (alcohols, oxides of nitrogen and C2H2), which are too few to judge, the two are off by 12.5% and 20.6%, or 16.1% and 19.5% with a rough value for SiMe4.", "The rates, and the cross sections away from the peak, aren't checked.", "On 240 measured photoelectron bands up to 20 eV, of 50 small closed-shell molecules with no metal (matched in order), G₀W₀ is off by a mean of 0.24 eV (1.6%) and at most 1.0 eV, which passes the limit of 3% that was set beforehand. On 58 measured first bands of closed shells, many with heavy atoms, G₀W₀ is off by a mean of 0.15 eV (1.3%) and at most 0.5 eV, which passes the limit of 3% that was set beforehand. Radicals' aren't checked.", "On 16 measured polarisabilities (of hydrides, halides, three metallocenes and OsO4), ωB97M-V is off by a mean of 0.31 Å³ (3.6%), which passes the limit of 6% that was set beforehand, as do its trends. It had no case like this one, so this counts as unchecked."], "vertical_ionisation_energy_eV": {"ωB97M-V": 8.62, "PBE0-D3(BJ)": 8.35, "r²SCAN-D4": 8.18, "B2GP-PLYP-D3(BJ)": 8.43, "CCSD(T)": 8.67}, "Hartree–Fock_orbitals_[binding_eV,kinetic_eV,electrons]": [[8.9, 24.3, 2, "moved to the ionisation energy"], [14.1, 27.7, 2], [14.1, 30.6, 2], [14.8, 32.6, 2], [17.0, 23.9, 2], [17.2, 27.0, 2], [23.8, 34.4, 2], [28.5, 34.5, 2], [208.1, 297.1, 2], [305.6, 435.8, 4]], "BEB_cross_section_Å²": {"10 eV": 0.311, "12 eV": 0.752, "15 eV": 1.41, "20 eV": 3.08, "30 eV": 5.49, "50 eV": 7.39, "70 eV": 7.7, "100 eV": 7.38, "200 eV": 5.72, "500 eV": 3.29, "1000 eV": 1.98}, "its_peak": {"eV": 69, "Å²": 7.7}, "BEB_rate_coefficient_for_Maxwellian_electrons_m³_per_s": {"kT = 2 eV": {"value": 3.6e-16, "with_the_methods'_highest_and_lowest_ionisation_energies": [3.5e-16, 4.8e-16]}, "kT = 3 eV": {"value": 2.3e-15, "with_the_methods'_highest_and_lowest_ionisation_energies": [2.2e-15, 2.8e-15]}, "kT = 5 eV": {"value": 1.2e-14, "with_the_methods'_highest_and_lowest_ionisation_energies": [1.2e-14, 1.4e-14]}, "kT = 10 eV": {"value": 5.7e-14, "with_the_methods'_highest_and_lowest_ionisation_energies": [5.7e-14, 6.1e-14]}}, "on_G₀W₀'s_levels": {"G₀W₀_levels_[binding_eV,kinetic_eV,electrons,make-up]": [[8.7, 25.7, 2, "43% B 2p, 40% B 2s"], [13.6, 29.9, 4, "52% C 2p, 39% H 1s"], [14.1, 33.1, 2, "78% C 2p"], [16.2, 24.3, 2, "64% C 2p, 30% H 1s"], [16.2, 27.5, 2, "65% C 2p"], [21.5, 35.2, 2, "39% C 2s, 33% H 1s"], [25.0, 35.3, 2, "59% C 2s, 26% H 1s"], [187.8, 296.5, 2, "100% B 1s", "DFT's"], [279.7, 435.4, 4, "99% C 1s", "DFT's"]], "BEB_cross_section_Å²": {"10 eV": 0.274, "12 eV": 0.694, "15 eV": 1.45, "20 eV": 3.27, "30 eV": 5.88, "50 eV": 7.85, "70 eV": 8.15, "100 eV": 7.8, "200 eV": 6.03, "500 eV": 3.46, "1000 eV": 2.08}, "its_peak": {"eV": 68, "Å²": 8.15}, "BEB_rate_coefficient_for_Maxwellian_electrons_m³_per_s": {"kT = 2 eV": 3.5e-16, "kT = 3 eV": 2.3e-15, "kT = 5 eV": 1.3e-14, "kT = 10 eV": 6.1e-14}, "agreement": "Its first level, at 8.71 eV, is 1% above ωB97M-V's vertical ionisation energy. Its peak is 6% above that on Hartree–Fock's levels, and its rate at kT = 3 eV is 1% below theirs."}, "in_ωB97M-V": {"dipole_moment_D": 2.91, "mean_polarisability_Å³": 7.09}, "atoms_in_ωB97X-D3(BJ)_Å": "B 0.000 0.000 0.000; C 2.023 -1.049 1.200; C 1.521 0.047 0.241; H 1.550 -0.961 2.180; H 3.103 -0.976 1.340; H 1.800 -2.045 0.812; H 2.001 -0.031 -0.747; H 1.751 1.053 0.623", "run_times": ["ωB97X-D3(BJ) relaxations of a neutral species, with its vibrations, and its single points in four functionals and with spin–orbit coupling, and its ions at that structure, its Hartree–Fock orbitals and its dipole in small fields, in PySCF (8 atoms): 167 s on 4 vCPUs (AMD EPYC).", "ωB97X-D3(BJ) single points of a neutral and its cation, with the neutral's Hartree–Fock orbitals and G0W0 levels, in PySCF (8 atoms): 13 s on 4 vCPUs (AMD EPYC)."]}